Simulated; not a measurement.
{"formula": "Ba3NbAs3O", "space_group": "Pnma", "property": "band gap", "method": {"name": "HSE06, without phonons or spin–orbit coupling, but for the values that name the coupling", "program": "dft", "known_error": "In our tests on 150 semiconductors to which it gave 1 to 4 eV, HSE06 missed the measured gap by 0.3 eV on average, and was up to about 1 eV too narrow in ionic ones."}, "notes": ["HSE06's band edges were sought on its k-mesh, at points where the ground state's bands lie at or near their edges, and where its own levels pointed to a narrower gap. So a place that symmetry doesn't fix is usually taken from those bands, and is only rough.", "Coordinates of k are in the reciprocal axes of the conventional cell."], "values": {"band_gap_eV": 1.6, "gap_type": "indirect", "valence_top_at": "Γ", "conduction_bottom_at": "near k = (0, 0.39, 0.24)", "least_direct_gap_eV": 1.65, "least_direct_gap_at": "near k = (0, 0.3, 0.06)", "band_gap_with_spin_orbit_eV": 1.57}, "structure": {"cell": {"a": 6.746, "b": 11.124, "c": 13.497}, "sites": [["Ba", "4c", 0.2232, 0.25, 0.1265], ["Ba", "8d", 0.2438, 0.5461, 0.3683], ["Nb", "4c", 0.1607, 0.25, 0.5454], ["As", "4c", 0.2241, 0.25, 0.3659], ["As", "8d", 0.2361, 0.5553, 0.117], ["O", "4c", 0.3838, 0.25, 0.9463]], "relaxed_in": "r²SCAN+rVV10", "starting_structure": "a calculated one from the Materials Project"}, "ground_state": {"method": "r²SCAN+rVV10", "program": "dft", "energy_above_hull_meV_per_atom": 0, "band_gap_eV": 1.3, "magnetic_order": "none"}, "notes_on_the_results": {"notes": ["At their nearest, the two edges' k-points lie 0.24 Å⁻¹ apart.", "The gap with spin–orbit coupling is HSE06's, less the 0.03 eV that the coupling takes from the gap in r²SCAN on this structure."]}, "run_times": {"this_property": ["HSE06 single point with band energies (32 atoms, 4 k-points, bands at 8 k-points): 68 s on 32 vCPUs (AMD EPYC).", "r²SCAN single point (32 atoms, 8 k-points): 28 s on 4 vCPUs (AMD EPYC).", "r²SCAN single point (32 atoms, 54 k-points): 22 s on 16 vCPUs (AMD EPYC).", "r²SCAN single point with band energies, 4 runs (32 atoms, 8 k-points): from 16 s (bands at 11 k-points) to 36 s (bands at 35 k-points) on 16 vCPUs (AMD EPYC), summing to 1.8 min.", "r²SCAN+SOC single point with band energies (32 atoms, 8 k-points, with a search for the band edges over many further k-points): 86 s on 16 vCPUs (AMD EPYC).", "Together these used 95 vCPU-minutes.", "Of these, the runs added for a study of the band edges with spin–orbit coupling (methods run: r²SCAN, r²SCAN+SOC) used 59 vCPU-minutes.", "A calculation may also rest on runs that weren't added for it."]}}